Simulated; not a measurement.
{"formula": "YSc2Fe", "space_group": "P4/mmm", "property": "optical response and colour of a metal", "method": {"name": "r²SCAN", "program": "dft", "known_error": "In our tests on 21 metals, its reflectance near 633 nm missed the measured one by 4 percentage points in the median, but by 19 to 28 in copper, TiN and AuAl₂, and in an earlier test by 38 in VN."}, "notes": ["The spectrum is that of independent particles, without local fields or spin–orbit coupling. The free electrons' damping isn't calculated, but taken as 0.1 eV. The transitions between bands are smeared by 0.1 eV, and their lifetimes, which would smooth peaks and dips, are left out.", "A reflectance is a flat surface's at normal incidence, and the colour is that of its mirror reflection in daylight. They and ε are means over polarisations. The film is free-standing and has that mean ε, and the sunlight is AM1.5G. The sphere is far smaller than the wavelength, and a value for a range is a mean over photon energy.", "These are the figures of the magnetic order that is given, and can change much with that order. The plasma energy and colour can be far off if the moments are false.", "The lowest plasmon is taken as the first energy at which ε₁ rises through zero with an ε₂ under 2, or under 5 if that zero is sharp. The strongest peak of energy loss can lie far higher. Over 8 eV ε₁ often grazes zero, so the plasmon can be many eV wide, and another zero could have counted. Its energy hasn't been tested against measurement.", "The remaining notes are on the crystal's structure and ground state.", "r²SCAN puts the magnetic metals Cr, Fe and Co too low in energy beside many of their compounds, so one that has been made can seem unstable, most of all where that element is among its competing phases.", "r²SCAN can give a metal moments that are too large, or that the real one lacks, and can choose the wrong order."], "values": {"unscreened_plasma_energy_of_free_electrons_eV": 3.68, "least_unscreened_plasma_energy_over_polarisations_eV": 2.99, "polarisation_of_plasmon_and_onset": "across c", "lowest_plasmon_eV": 12.6, "interband_onset_eV": null, "reflectance_percent": {"450 nm": 46, "550 nm": 51, "633 nm": 53, "650 nm": 54}, "permittivity_at_633_nm": {"ε1": -2.4, "ε2": 15}, "interband_ε2": {"0.5 eV": 38, "0.75 eV": 26, "1 eV": 26, "1.25 eV": 29, "1.5 eV": 22, "2 eV": 15, "3 eV": 11, "5 eV": 5.1}, "plasmonic_quality_−ε1/ε2_at_633_nm": 0.16, "colour_CIELAB": {"L*": 76, "a*": 0, "b*": 4, "C*": 4}, "sunlight_absorbed_by_an_opaque_piece_percent": 44, "daylight_through_a_10_nm_film_percent": 31, "width_of_hyperbolic_range_eV": 0.0, "absorption_of_a_small_sphere_in_water_um2_per_um3": {"400 to 700 nm": 20, "700 to 1350 nm": 6.0}, "mean_interband_ε2_from_800_to_2500_nm": 27}, "structure": {"cell": {"a": 3.281, "c": 8.442}, "sites": [["Y", "1a", 0, 0, 0], ["Sc", "2h", 0.5, 0.5, 0.3205], ["Fe", "1b", 0, 0, 0.5]], "relaxed_in": "r²SCAN", "starting_structure": "a calculated one from the Alexandria database"}, "ground_state": {"method": "r²SCAN", "program": "dft", "energy_above_hull_meV_per_atom": 152, "magnetic_order": "ferromagnetic"}, "notes_on_the_results": {"notes": ["The free electrons' plasma energy is 3.68 eV (4.0 across c and 3.0 along c). The plasmon is given for light polarised across c, where the crystal conducts best. That polarisation's ε₁ first rises through zero at 0.92 eV, but with an ε₂ of 25 that is too damped to count as a plasmon. The lowest zero that is sharp, or has little loss, is the plasmon at 12.60 eV.", "For light polarised across c, the ε₂ of the transitions between bands is already over 1 at 0.3 eV, the lowest energy that is looked at, so no onset is given. A clear window, in which it stays under 1 just above the plasmon, is looked for only where the plasmon lies under 5 eV.", "At 633 nm, depending on the polarisation, it reflects 51% across c and 56% along c, a contrast of 4 points by the unrounded values.", "The absorption of a small sphere of it in water has no strong, clear peak between 0.5 and 5 eV, but rises to 102 μm² per μm³ by 5 eV. The sphere's plasmon needs ε₁ near −3.5 and a small ε₂.", "From 1.16 eV to 1.41 eV, ε₁ is negative for one polarisation and positive for another, and that is the widest of several such stretches. But to count as hyperbolic it has to be larger in size than ε₂ in both, and no such range is 0.05 eV wide. Within that stretch it comes nearest at 1.29 eV, where ε is −4.5 + 28i across c and 5.4 + 32i along c."]}, "run_times": {"this_property": ["r²SCAN single point with independent-particle optics (4 atoms, 2,250 k-points, 75 bands, k·p interpolation between the k-points, spin-polarised): 4.9 min on 4 vCPUs (Intel Xeon)."]}}